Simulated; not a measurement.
{"material": "amorphous SiO₂/largely crystalline HfO₂ with an oxide layer of 50% Ta and 50% V", "family": "dipole layers between amorphous silica and largely crystalline hafnia", "design": {"dopant": "Ta", "codopant": "V", "share": 50}, "added_cations_1e14_per_cm2": {"Ta": 3.63, "V": 3.63}, "method": "Learned potentials made this structure. NEP89 quenched the two films, and PET-MAD relaxed them, and then, with every mass set to 25 u, melted the middle of the stack at 5000 K, held it at 3200 K for 4.5 ps, cooled it to 1400 K in 9 ps and then to 100 K, and relaxed it. r²SCAN at 500 eV (PAW, Γ point, dipole correction) then relaxed it for up to 12 steps, towards 0.12 eV/Å. Atoms tagged 0 stayed where the potentials put them, and those tagged 2 moved as one body. The undoped stacks' and crystalline oxides' values were calculated beforehand in the DFT code, with the same PAW files. A threshold shift is the vacuum step of a blank, which is the same stack with a layer of HfO₂, less this stack's.", "check_against_measurements": "This method missed its check: for six elements, differences between mean shifts were 0.32 V off, where 0.25 was allowed and predicting no change gives 0.44. That supports a large change's direction, and not its size. The other quantities are unchecked. No measured shift was compared for V.", "limits": "There is no silicon channel, gate metal or fixed charge, and the layer was put at the interface by hand. The potentials have no explicit long-range electrostatics. PET-MAD's energies favour large dipoles more than r²SCAN's do, so it probably exaggerates differences between layers. The slab's free faces can set its gap. The melt's height is fixed by an assumed volume for each oxide, which the added thickness mostly repeats.", "note": "This is one small glass. Its step scatters from glass to glass by 0.6 to 1.2 V, depending on the layer, so only the mean of many is a prediction. A state's shares are as the DFT code divides it among the atoms, and another division would give other shares.", "zero_of_the_shifts": "The blank only adds HfO₂ to HfO₂, which should shift nothing, yet its vacuum step lies 0.26 ± 0.05 V from that of the stack with no layer, for an unknown cause. So the zero of these shifts is unsure by about that much, and those from the blank were mostly more negative than the measured ones.", "threshold_shift_of_all_cells_V": {"mean": -0.324, "standard_error": 0.056, "cells": 124, "mean_from_the_stack_with_no_layer": -0.07}, "r2SCAN": {"vacuum_step_hafnia_less_silica_eV": -0.576, "slab_gap_eV": 2.103, "highest_filled_state_shares": {"Si": 0.0, "O": 0.96, "Hf": 0.04, "V": 0.0, "Ta": 0.0}, "lowest_empty_state_shares": {"Si": 0.01, "O": 0.28, "Hf": 0.02, "V": 0.67, "Ta": 0.02}, "threshold_shift_V": -1.357, "largest_force_left_eV_per_angstrom": 0.049, "dopants": {"Ta": {"effective_coordination_number": 4.72, "oxygen_bond_angstrom": 1.919, "share_of_its_oxygens_on_Si": 0.05, "share_of_its_oxygens_on_Hf": 0.75}, "V": {"effective_coordination_number": 3.77, "oxygen_bond_angstrom": 1.704, "share_of_its_oxygens_on_Si": 0.12, "share_of_its_oxygens_on_Hf": 0.56}}, "Si_O_Si_bridges": 46, "oxygens_on_one_Si": 4, "O_O_bonds": 0}, "structure_from_the_learned_potentials": {"cell_angstrom": [10.5, 10.5, 30.0], "elements": "Si O O O O Si Si O O O Si O Si O O Si Si O Si Si O O O O O O O Si O O Si O O O O O O O Si O Si Si O O Si O Si O O O O Si O O O O Si O O O Si O O Si O O Si O O Si Si Si O Hf Hf O O O O O O O O Hf O Hf O O O O O Hf O Hf O Hf O O O O O Hf Hf O O Hf Hf O O O O O Hf Hf O O O O Hf Hf O O O O Hf Hf O O O O Hf Hf O O Hf Hf O Hf Hf O O O Hf O O O O V O O V O Ta Ta O O O Ta O O O O O V O V O O O Ta O O", "tags": "0000010110110111001010101011001011000011011001010110110111100001101001002212221211111122212121211221211122121112221111221221121112222221122122111111111111111111111111111111", "positions_angstrom": [[2.89, 8.423, 5.86], [7.888, 6.806, 6.208], [8.286, 2.009, 7.187], [9.665, 8.575, 5.712], [4.387, 8.602, 5.285], [10.344, 3.134, 12.78], [6.776, 9.222, 8.742], [4.222, 3.32, 9.892], [0.271, 4.694, 12.631], [8.072, 8.752, 7.878], [9.494, 10.16, 12.224], [0.161, 5.614, 10.231], [1.938, 3.24, 6.927], [7.281, 0.014, 9.548], [8.37, 6.04, 13.013], [9.068, 5.678, 9.99], [1.843, 8.073, 8.401], [3.144, 2.26, 6.448], [8.215, 7.408, 12.141], [1.388, 6.0, 6.402], [6.264, 2.041, 10.647], [4.971, 0.527, 5.695], [2.176, 9.164, 12.53], [1.742, 9.541, 5.503], [8.281, 4.534, 10.886], [8.966, 5.626, 8.396], [8.507, 7.075, 10.576], [7.934, 4.539, 12.497], [0.643, 9.047, 7.86], [0.4, 2.81, 6.623], [0.41, 1.3, 10.23], [2.182, 4.626, 6.164], [6.405, 4.278, 12.925], [6.294, 1.646, 13.668], [7.006, 9.18, 5.45], [5.868, 2.868, 6.139], [1.496, 6.551, 7.933], [10.315, 5.756, 6.104], [2.582, 8.005, 11.47], [6.125, 8.174, 9.783], [8.16, 8.385, 6.283], [6.735, 0.543, 10.98], [2.14, 10.067, 15.594], [10.125, 0.452, 6.232], [8.85, 5.644, 6.773], [2.022, 1.61, 10.203], [0.329, 9.528, 6.322], [2.091, 8.307, 9.958], [4.987, 1.571, 8.199], [10.366, 2.413, 11.318], [1.91, 6.622, 11.948], [9.874, 1.693, 7.204], [10.444, 10.402, 10.93], [5.509, 10.096, 11.463], [2.157, 7.042, 5.425], [6.689, 7.905, 12.326], [5.593, 8.471, 11.287], [2.205, 4.161, 11.05], [9.267, 8.581, 12.503], [5.635, 9.435, 7.615], [4.702, 1.822, 6.606], [6.578, 3.609, 8.501], [3.113, 8.473, 7.477], [1.162, 5.31, 11.442], [9.83, 0.448, 13.581], [1.97, 3.516, 8.512], [2.63, 3.112, 9.919], [10.328, 1.296, 8.689], [8.047, 4.34, 6.309], [5.549, 2.635, 9.31], [7.188, 3.207, 7.031], [5.518, 9.542, 6.001], [3.491, 2.108, 22.888], [10.49, 0.638, 24.281], [8.019, 0.892, 14.428], [6.986, 2.108, 22.892], [5.236, 4.595, 24.657], [5.241, 7.036, 24.708], [1.629, 5.884, 20.425], [5.242, 9.845, 24.654], [9.388, 5.916, 19.404], [3.975, 8.549, 18.591], [8.774, 9.079, 20.86], [6.952, 3.47, 20.282], [10.419, 4.612, 16.27], [0.16, 9.747, 20.585], [10.487, 4.636, 22.7], [10.485, 7.359, 22.895], [10.496, 9.887, 22.696], [7.144, 1.376, 19.966], [1.743, 9.842, 24.652], [2.251, 7.482, 19.323], [3.488, 4.636, 22.702], [4.434, 3.834, 17.268], [10.488, 2.11, 22.894], [3.337, 4.552, 20.639], [1.682, 8.55, 21.024], [3.489, 7.357, 22.898], [8.736, 4.595, 24.656], [0.924, 9.128, 18.684], [6.993, 7.355, 22.889], [9.135, 4.864, 17.727], [8.14, 8.698, 16.813], [1.775, 6.752, 17.544], [1.743, 1.784, 24.704], [3.491, 0.638, 24.279], [0.643, 6.412, 16.016], [8.735, 7.04, 24.715], [8.788, 3.534, 21.095], [2.766, 0.665, 18.328], [0.538, 1.062, 20.187], [3.495, 9.882, 22.697], [6.989, 5.889, 24.284], [8.737, 3.225, 23.183], [3.958, 6.352, 19.894], [5.692, 2.932, 18.472], [2.718, 3.094, 16.262], [0.817, 2.622, 13.986], [6.988, 0.64, 24.283], [8.738, 8.475, 23.18], [5.075, 3.508, 21.063], [1.736, 4.592, 24.656], [8.743, 9.848, 24.648], [3.132, 3.635, 18.817], [10.416, 4.758, 20.581], [1.738, 8.473, 23.18], [5.527, 0.371, 17.556], [9.947, 9.588, 16.424], [8.035, 1.795, 16.186], [5.236, 1.788, 24.71], [5.238, 3.228, 23.182], [5.242, 8.473, 23.181], [1.732, 7.034, 24.71], [6.989, 9.885, 22.699], [10.484, 5.888, 24.286], [7.058, 9.842, 20.162], [1.701, 3.359, 20.994], [1.739, 3.226, 23.18], [3.486, 5.887, 24.288], [8.025, 10.382, 18.226], [8.737, 1.788, 24.71], [6.99, 4.633, 22.701], [1.47, 2.327, 19.01], [6.64, 7.481, 15.866], [2.016, 5.169, 14.764], [0.157, 3.787, 18.827], [4.177, 7.783, 11.494], [2.156, 3.536, 14.736], [5.784, 8.234, 20.868], [9.33, 6.978, 16.811], [6.132, 5.935, 16.145], [6.913, 8.23, 18.538], [7.141, 1.61, 17.829], [5.726, 7.014, 19.437], [8.762, 3.277, 13.217], [4.913, 0.05, 20.068], [5.156, 5.828, 17.626], [5.361, 3.178, 14.14], [5.403, 2.626, 15.943], [7.978, 0.363, 12.015], [3.544, 3.074, 13.676], [7.566, 9.731, 15.21], [0.508, 1.502, 17.387], [2.185, 8.794, 14.306], [3.45, 7.893, 14.62], [4.262, 10.297, 18.589], [8.087, 3.232, 18.443], [6.673, 5.51, 19.848], [0.808, 7.829, 14.58], [0.987, 10.269, 17.094], [7.446, 4.967, 16.447], [5.04, 4.973, 15.164]]}, "structure_after_r2SCAN": {"cell_angstrom": [10.5, 10.5, 30.0], "elements": "Si O O O O Si Si O O O Si O Si O O Si Si O Si Si O O O O O O O Si O O Si O O O O O O O Si O Si Si O O Si O Si O O O O Si O O O O Si O O O Si O O Si O O Si O O Si Si Si O Hf Hf O O O O O O O O Hf O Hf O O O O O Hf O Hf O Hf O O O O O Hf Hf O O Hf Hf O O O O O Hf Hf O O O O Hf Hf O O O O Hf Hf O O O O Hf Hf O O Hf Hf O Hf Hf O O O Hf O O O O V O O V O Ta Ta O O O Ta O O O O O V O V O O O Ta O O", "tags": "0000010110110111001010101011001011000011011001010110110111100001101001002212221211111122212121211221211122121112221111221221121112222221122122111111111111111111111111111111", "positions_angstrom": [[2.89, 8.423, 5.86], [7.888, 6.806, 6.208], [8.286, 2.009, 7.187], [9.665, 8.575, 5.712], [4.387, 8.602, 5.285], [10.312, 3.167, 12.749], [6.776, 9.222, 8.742], [4.217, 3.327, 9.886], [0.251, 4.724, 12.6], [8.072, 8.752, 7.878], [9.48, 10.193, 12.237], [0.178, 5.651, 10.21], [1.938, 3.24, 6.927], [7.271, 0.017, 9.544], [8.37, 6.068, 13.002], [9.086, 5.721, 9.982], [1.843, 8.073, 8.401], [3.144, 2.26, 6.448], [8.229, 7.442, 12.139], [1.388, 6.0, 6.402], [6.258, 2.049, 10.638], [4.971, 0.527, 5.695], [2.238, 9.216, 12.499], [1.742, 9.541, 5.503], [8.283, 4.582, 10.858], [8.966, 5.626, 8.396], [8.543, 7.125, 10.574], [7.912, 4.582, 12.459], [0.643, 9.047, 7.86], [0.4, 2.81, 6.623], [0.397, 1.32, 10.233], [2.182, 4.626, 6.164], [6.377, 4.331, 12.828], [6.254, 1.708, 13.592], [7.006, 9.18, 5.45], [5.868, 2.868, 6.139], [1.496, 6.551, 7.933], [10.315, 5.756, 6.104], [2.597, 8.026, 11.462], [6.13, 8.168, 9.775], [8.16, 8.385, 6.283], [6.719, 0.551, 10.971], [2.172, 10.128, 15.557], [10.125, 0.452, 6.232], [8.85, 5.644, 6.773], [2.01, 1.633, 10.226], [0.329, 9.528, 6.322], [2.101, 8.321, 9.951], [4.987, 1.571, 8.199], [10.328, 2.455, 11.281], [1.898, 6.66, 11.948], [9.874, 1.693, 7.204], [10.438, 10.43, 10.946], [5.493, 10.099, 11.44], [2.157, 7.042, 5.425], [6.7, 7.93, 12.311], [5.594, 8.474, 11.275], [2.211, 4.201, 11.037], [9.265, 8.616, 12.526], [5.635, 9.435, 7.615], [4.702, 1.822, 6.606], [6.578, 3.609, 8.501], [3.113, 8.473, 7.477], [1.164, 5.344, 11.433], [9.8, 0.506, 13.577], [1.97, 3.516, 8.512], [2.623, 3.129, 9.925], [10.328, 1.296, 8.689], [8.047, 4.34, 6.309], [5.543, 2.642, 9.306], [7.188, 3.207, 7.031], [5.518, 9.542, 6.001], [3.449, 2.138, 22.788], [10.448, 0.668, 24.182], [7.971, 0.972, 14.391], [6.944, 2.138, 22.793], [5.193, 4.625, 24.558], [5.199, 7.067, 24.609], [1.595, 5.922, 20.326], [5.2, 9.875, 24.555], [9.343, 5.948, 19.31], [3.962, 8.596, 18.508], [8.731, 9.109, 20.772], [6.916, 3.531, 20.224], [10.392, 4.667, 16.167], [0.114, 9.789, 20.488], [10.445, 4.666, 22.601], [10.443, 7.389, 22.796], [10.454, 9.917, 22.597], [7.11, 1.417, 19.908], [1.701, 9.872, 24.552], [2.223, 7.525, 19.251], [3.446, 4.667, 22.603], [4.418, 3.882, 17.208], [10.446, 2.141, 22.795], [3.298, 4.592, 20.552], [1.632, 8.59, 20.927], [3.446, 7.387, 22.799], [8.694, 4.626, 24.557], [0.887, 9.166, 18.598], [6.951, 7.385, 22.79], [9.108, 4.891, 17.639], [8.126, 8.748, 16.737], [1.748, 6.788, 17.47], [1.7, 1.814, 24.605], [3.449, 0.668, 24.18], [0.616, 6.468, 15.942], [8.692, 7.07, 24.616], [8.759, 3.573, 21.002], [2.744, 0.706, 18.264], [0.512, 1.1, 20.104], [3.452, 9.912, 22.598], [6.947, 5.919, 24.185], [8.695, 3.256, 23.084], [3.924, 6.383, 19.799], [5.689, 2.987, 18.372], [2.67, 3.169, 16.189], [0.774, 2.656, 13.952], [6.945, 0.67, 24.184], [8.696, 8.505, 23.081], [5.031, 3.541, 20.963], [1.694, 4.622, 24.557], [8.7, 9.878, 24.549], [3.114, 3.673, 18.73], [10.382, 4.797, 20.488], [1.696, 8.503, 23.081], [5.531, 0.431, 17.513], [9.94, 9.628, 16.335], [7.985, 1.882, 16.131], [5.194, 1.819, 24.611], [5.196, 3.258, 23.083], [5.199, 8.504, 23.082], [1.69, 7.064, 24.611], [6.947, 9.915, 22.6], [10.442, 5.918, 24.187], [7.018, 9.879, 20.109], [1.665, 3.398, 20.891], [1.697, 3.256, 23.081], [3.444, 5.917, 24.188], [8.046, 10.418, 18.184], [8.694, 1.818, 24.61], [6.948, 4.663, 22.602], [1.442, 2.369, 18.932], [6.642, 7.53, 15.759], [2.007, 5.248, 14.681], [0.132, 3.827, 18.731], [4.186, 7.766, 11.473], [2.108, 3.609, 14.673], [5.746, 8.272, 20.775], [9.301, 7.029, 16.721], [6.1, 5.994, 16.028], [6.871, 8.283, 18.432], [7.157, 1.642, 17.809], [5.68, 7.069, 19.329], [8.731, 3.319, 13.181], [4.869, 0.1, 20.006], [5.115, 5.889, 17.508], [5.292, 3.238, 14.041], [5.287, 2.685, 15.825], [7.963, 0.377, 12.001], [3.47, 3.123, 13.593], [7.532, 9.807, 15.16], [0.485, 1.548, 17.298], [2.259, 8.86, 14.279], [3.532, 7.968, 14.589], [4.245, 10.346, 18.518], [8.073, 3.274, 18.398], [6.625, 5.562, 19.736], [0.884, 7.89, 14.52], [0.973, 10.317, 17.023], [7.392, 5.006, 16.376], [5.031, 5.056, 15.014]]}, "run_times": ["melt and quench of 2 cells with the learned potential PET-MAD, 64 runs (172 atoms): 1,992 to 7,139 s each on 4 vCPUs (AMD EPYC, Intel Xeon).", "r²SCAN relaxation, 128 runs (172 atoms): 123 to 1,000 s each on 16 vCPUs (AMD EPYC, Intel Xeon).", "HSE06 single point, 4 runs (172 atoms): 624 to 1,039 s each on 16 vCPUs (AMD EPYC, Intel Xeon)."]}